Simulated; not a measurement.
{"formula": "BaBiInBr6", "space_group": "P-31c", "property": "Bader charges", "method": {"name": "r²SCAN+rVV10, with Bader's analysis of the density", "program": "our DFT code", "known_error": "In our tests on over 100 crystals, our DFT code's and VASP's mean charges of an element differed by 0.01 e in the median, and by about 0.3 e at most, in perchlorates, where our DFT code's match a calculation with all the electrons."}, "notes": ["A Bader charge is not an oxidation state: in a salt it's usually smaller, and in an alloy it also counts how the atoms share the space.", "Our own script averages the atoms' charges, and gives any maximum of the density on a bond between two like atoms of a non-metal or metalloid to those atoms.", "The values leave out spin–orbit coupling.", "The remaining notes are on the crystal's structure and ground state.", "Without spin–orbit coupling, the gap in r²SCAN+rVV10 of a compound of Pb, Bi or Po can be far wider than the real one, as it is in PbTe and Bi₂Te₃.", "With spin–orbit coupling a gap in r²SCAN+rVV10 is usually too narrow, so it needn't be nearer the real one than the gap without."], "structure": {"cell": {"a": 7.896, "c": 13}, "sites": [["Ba", "2c", "1/3", "2/3", 0.25], ["Bi", "2d", "2/3", "1/3", 0.25], ["In", "2b", 0, 0, 0], ["Br", "12i", 0.0339, 0.3707, 0.6233]], "relaxed_in": "r²SCAN+rVV10", "starting_structure": "a calculated one from the Alexandria database"}, "values": {"mean_charges_e": {"Ba": 1.58, "Bi": 1.52, "In": 0.78, "Br": -0.65}, "mean_basin_volumes_Å3": {"Ba": 29.1, "Bi": 22.0, "In": 31.6, "Br": 43.2}}, "ground_state": {"method": "r²SCAN+rVV10", "program": "our DFT code", "energy_above_hull_meV_per_atom": 106, "magnetic_order": "none"}, "notes_on_the_results": {"notes": ["The basins leave out 3% of the cell, where the density is under 0.001 electrons per bohr³."]}, "run_times": {"this_property": ["Our DFT code, r²SCAN+rVV10 single point with Bader charges (18 atoms, 75 k-points): 11 s on 16 vCPUs (AMD EPYC)."]}}